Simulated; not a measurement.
{"formula": "Pd2Si", "space_group": "P-62m", "property": "sound speeds, the Debye temperature, and rough estimates of the thermal conductivity", "method": {"name": "Christoffel's equation for sound, starting from the crystal as relaxed in SCAN", "program": "VASP 6.6.1", "run_in": "SCAN", "by_quantity": ["Debye temperature, longitudinal speed of sound, transverse speed of sound: SCAN, from the elastic constants"], "in_general": "The elastic constants, from strained cells in the ground state's own method, give the speeds and the Debye temperature. Cahill's model gives the conductivity of a glass, and Slack's formula a rough one for the crystal, with no scattering calculated and the anharmonicity guessed from Poisson's ratio. In our test on 51 measured crystals, with r²SCAN's elastic constants, Slack's was typically off by a factor of 2.6, either way. The ground state's own program gives the stresses. Our own scripts fit the elastic constants to them, and apply the published formulas."}, "structure": {"cell": {"a": 6.419, "c": 3.493}, "sites": [["Pd", "3f", 0.3937, 0, 0], ["Pd", "3g", 0.7355, 0, 0.5], ["Si", "1a", 0, 0, 0], ["Si", "2d", "1/3", "2/3", 0.5]], "relaxed_in": "SCAN", "starting_structure": "a measured one from the Crystallography Open Database"}, "values": {"longitudinal_sound_speed_of_a_polycrystal_in_km/s": 5.37, "shear_sound_speed_of_a_polycrystal_in_km/s": 2.36, "Debye_mean_of_the_sound_speeds_in_km/s": 2.58, "highest_sound_speed_in_any_direction_in_km/s": 5.79, "lowest_sound_speed_in_any_direction_in_km/s": 1.75, "acoustic_impedance_of_a_polycrystal_in_MRayl": 51.7, "Debye_temperature_from_the_elastic_constants_in_K": 320, "least_lattice_thermal_conductivity_at_300_K_by_Cahill's_model_in_W/(m_K)": 0.87, "lattice_thermal_conductivity_at_300_K_by_Slack's_formula_in_W/(m_K)": null}, "notes_on_the_results": {"notes": ["Sound, from the elastic constants by VASP's SCAN: in a polycrystal 5.37 km/s lengthwise and 2.36 in shear, from a bulk modulus of 206 GPa, a shear modulus of 53.8 GPa and a density of 9.63 g/cm³. Its acoustic impedance is 51.7 MRayl.", "The three waves' speeds in km/s are 5.26, 3.37 and 1.88 along a; 4.75, 3.37 and 3.37 along c. Over all directions they range from 1.75 to 5.79.", "Debye temperature: 320 K, from a mean speed of 2.58 km/s, which is over the single crystal's directions and weights the slowest waves most.", "Cahill's model gives 0.87 W/(m K) at 300 K for the conductivity that its lattice would have as a glass, which is roughly the least that it could have.", "In SCAN it is a metal, whose electrons carry and scatter heat, so Slack's estimate is left out."]}, "run_times": {"this_calculation": ["The learned potential PET-OMat, finite-difference Hessian to precondition DFT's relaxation, 4 runs (9 atoms): 9 to 13 s each on 4 vCPUs, summing to 45 s.", "VASP, SCAN relaxation in a fixed cell for the elastic constants, 2 runs (9 atoms, 1,377 k-points): 6.2 min (4 steps) and 6.2 min (3 steps) on 16 vCPUs (AMD EPYC).", "VASP, SCAN relaxation in a fixed cell for the elastic constants, 2 runs (9 atoms, 1,377 k-points): 20 min (4 steps) and 30 min (5 steps) on 32 vCPUs (Intel Xeon).", "Together these used 30 vCPU-hours."]}}